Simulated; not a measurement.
{"formula": "DyOF", "space_group": "R-3m", "property": "dielectric response", "method": {"name": "r²SCAN perturbation theory, at 0 K", "program": "our DFT code", "known_error": "In our tests against measurements, in r²SCAN, electronic permittivities of main-group and closed-shell compounds were typically 4% too high (65 crystals), and static ones under 20 were 4% off (85, mostly measured at room temperature); in oxides with 4f in the core, three electronic ones were within 7% and four static ones under 30 were 1 to 22% off."}, "notes": ["The indices and the reflectance, at normal incidence, hold well below the gap and above the vibrations, and the polarisability is by Clausius and Mossotti's relation. A single permittivity is a mean over directions, and the single index and the reflectance follow from the mean electronic permittivity. The principal indices are listed lowest first, and the birefringence is their spread.", "Tensors have x along a and y in the plane of a and b, and a Born tensor is that of the atom at its site's listed position, with a row for each direction of the field.", "The listed frequencies are harmonic, at Γ and transverse, with each degenerate set given once. Stability away from Γ wasn't calculated.", "The remaining notes are on the crystal's structure and ground state.", "Dy is calculated as trivalent, with its 4f electrons held in the core, so their moment and levels are left out. Its PAW file is pslibrary's, regenerated with an added f projector that was set by agreement with VASP.", "The gap in r²SCAN is usually too narrow, but the 4f levels that are left out, above all Pr's and Tb's, can really lie inside a wide gap, and make the real one narrower still."], "structure": {"cell": {"a": 3.789, "c": 18.845}, "sites": [["Dy", "6c", 0, 0, 0.2417], ["O", "6c", 0, 0, 0.1213], ["F", "6c", 0, 0, 0.3696]], "relaxed_in": "r²SCAN", "starting_structure": "a calculated one from the Materials Project"}, "values": {"static_permittivity": 12.3, "electronic_permittivity": 3.26, "ionic_permittivity": 8.99, "refractive_index": 1.81, "principal_refractive_indices": [1.766, 1.827, 1.827], "birefringence": 0.06, "reflectance_below_the_gap": 0.083, "electronic_polarisability_Å3_per_formula_unit": 4.01, "static_permittivity_tensor": [[12.5, 0, 0], [0, 12.5, 0], [0, 0, 11.8]], "electronic_permittivity_tensor": [[3.34, 0, 0], [0, 3.34, 0], [0, 0, 3.12]], "born_charges_e": [{"site": "Dy", "mean": 3.72, "tensor": [[3.79, 0, 0], [0, 3.79, 0], [0, 0, 3.58]]}, {"site": "O", "mean": -2.25, "tensor": [[-2.42, 0, 0], [0, -2.42, 0], [0, 0, -1.91]]}, {"site": "F", "mean": -1.47, "tensor": [[-1.36, 0, 0], [0, -1.36, 0], [0, 0, -1.67]]}], "infrared_active_frequencies_cm-1": [221, 236, 424, 490], "permittivity_that_each_adds": [4.83, 2.73, 1.27, 0.16], "other_optical_frequencies_cm-1": [104, 187, 309, 351, 476, 483], "highest_polar_longitudinal_frequency_cm-1": 584}, "ground_state": {"method": "r²SCAN", "program": "our DFT code", "energy_above_hull_meV_per_atom": 0, "magnetic_order_without_4f_moments": "none"}, "notes_on_the_results": {"notes": ["Of the 8.99 that the ions add to the mean permittivity, 4.83 comes from the vibration at 221 cm⁻¹ (kinetic energy 81% F and 14% Dy), 2.73 from that at 236 cm⁻¹ (72% F, 16% Dy and 12% O) and 1.27 from that at 424 cm⁻¹ (87% O). The polar vibrations' mean frequency, weighted by what each adds and taken over inverse squares, is 241 cm⁻¹.", "The lowest optical vibration's kinetic energy is 97% Dy, and the highest one's 80% O and 18% F.", "The structure's symmetry forbids piezoelectricity."]}, "run_times": {"this_property": ["Our DFT code, r²SCAN DFPT Γ-point phonons, permittivity and Born charges with their ground state (6 atoms, 108 k-points): 36 s on 4 vCPUs (AMD EPYC 9R45)."]}}